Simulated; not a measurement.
{"formula": "Ca7VN6", "space_group": "Pbcn", "property": "effective masses", "method": {"name": "r²SCAN without spin–orbit coupling or phonons, as the bare bands' conductivity masses, averaged over each edge's carriers at 300 K", "program": "The DFT code and BoltzTraP2 26.3.1"}, "notes": ["A carrier's mass is the harmonic mean over directions.", "The distance to the next band is the least at one k-point, among the states within 0.1 eV of the edge.", "The moments are held in their order, which a real crystal may have lost at 300 K. Another order, even of nearly the same energy, can halve or double a heavy mass.", "Values are capped at 50 mₑ. A heavier mass is only rough, and the interpolation's noise can make it far too light.", "The remaining notes are on the crystal's structure and ground state.", "r²SCAN can choose the wrong magnetic order, or give one to a crystal that really has none."], "caution": "Some of these results are doubtful; see the notes after them.", "values": {"electron_mass_mₑ": 5.4, "electron_masses_by_direction_mₑ": {"along a": 4.3, "along b": 4.6, "along c": 9.4}, "electron_density_of_states_mass_mₑ": 4.9, "effective_density_of_conduction_states_at_300_K_per_cm3": 2.8e+20, "distance_to_the_next_conduction_band_of_its_spin_eV": 0.0, "hole_mass_mₑ": 5.7, "hole_masses_by_direction_mₑ": {"along c": 3.4, "along a": 4.6, "along b": "over 50"}, "hole_density_of_states_mass_mₑ": 5.6, "effective_density_of_valence_states_at_300_K_per_cm3": 3.3e+20, "distance_to_the_next_valence_band_of_its_spin_eV": 0.0}, "structure": {"cell": {"a": 11.002, "b": 6.276, "c": 12.868}, "sites": [["Ca", "4c", 0, 0.0546, 0.25], ["Ca", "8d", 0.0356, 0.2306, 0.5217], ["Ca", "8d", 0.2106, 0.3893, 0.1199], ["Ca", "8d", 0.2332, 0.3404, 0.872], ["V", "4c", 0, 0.5563, 0.25], ["N", "8d", 0.0589, 0.3895, 0.3545], ["N", "8d", 0.1233, 0.2735, 0.7027], ["N", "8d", 0.1636, 0.0859, 0.9952]], "relaxed_in": "r²SCAN", "starting_structure": "a calculated one from the Materials Project"}, "ground_state": {"method": "r²SCAN", "program": "dft", "energy_above_hull_meV_per_atom": 83, "magnetic_order": "antiferromagnetic"}, "notes_on_the_results": {"notes": ["Holes: 3.44 mₑ along c, 4.59 along a and 62 along b, with a harmonic mean of 5.71. Their density-of-states mass, with all bands and valleys, is 5.57 mₑ. At the edge's own wavevector, the next band of its spin lies 0.21 eV lower. Among the states within 0.1 eV of the edge, that vertical distance falls to zero.", "The magnetic cell is twice as large as the crystal's primitive cell. That folds the bands, so the next band can be the same one, brought from another wavevector.", "The remaining notes are on the crystal's structure and ground state.", "In r²SCAN, a gap as narrow as this crystal's is often half the real one, or less."], "on_the_method": {"known_error": "We have no test on magnets or on bands as narrow as its electrons' and holes', whose masses depend strongly on the functional, and whose real carriers often hop as small polarons."}}, "run_times": {"this_property": ["r²SCAN single point with band energies, 9 runs (112 atoms, 36 k-points, spin-polarised): from 4.3 min (bands at 12 k-points) to 41 min (bands at 160 k-points) on 16 vCPUs, summing to 2.8 h.", "BoltzTraP2, band interpolation and Boltzmann transport (112 atoms, 36 bands, 267 irreducible k-points): 7 s on 4 vCPUs (AMD EPYC).", "Together these used 45 vCPU-hours."]}}